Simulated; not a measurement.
{"material": "amorphous Sb₁₈Te₅₂Se₃₀", "nominal_atomic_percent": {"Sb": 18.0, "Se": 30.0, "Te": 52.0}, "how_its_cells_were_made": "A learned potential (a NEP) cooled 6 melts of about 100 atoms (starting temperature 1200 K) at 0.7 K/ps, under 0.3 GPa, and another, PET-MAD, annealed them. VASP, in r²SCAN+rVV10 without spin, then relaxed each glass's atoms and volume at 0 K. The melts were cooled under a load, which was chosen to bring six trial glasses near their measured densities. So fast a quench leaves more disorder than a real glass has, and the composition may really crystallise or unmix.", "cell": "Number 5 of 6. One cell's values scatter about the glass's.", "atoms_in_the_cell": {"Sb": 18, "Se": 30, "Te": 52}, "structure": {"method": "A learned potential's quench, last relaxed in r²SCAN+rVV10 by our DFT code.", "cubic_cell_side_angstrom": 14.982, "positions_angstrom": {"Sb": [[8.59, 7.82, 7.33], [6.72, 5.55, 4.57], [2.42, 13.18, 13.72], [4.55, 0.14, 5.63], [1.86, 7.18, 5.18], [11.54, 10.83, 6.31], [13.07, 9.01, 3.51], [0.27, 10.86, 11.62], [2.4, 2.69, 6.62], [1.22, 1.66, 12.69], [9.2, 10.16, 13.79], [7.15, 12.06, 6.08], [0.71, 12.89, 5.78], [1.3, 5.56, 12.47], [14.37, 4.66, 6.72], [2.95, 8.69, 13.49], [10.28, 13.99, 4.49], [10.3, 6.24, 3.31]], "Se": [[9.21, 5.17, 5.41], [11.38, 9.49, 8.53], [0.33, 10.35, 6.41], [6.83, 14.08, 7.77], [3.03, 7.25, 11.3], [9.92, 8.43, 0.67], [6.28, 7.56, 6.13], [2.85, 14.79, 11.5], [14.66, 13.03, 13.21], [2.33, 0.84, 14.88], [9.23, 3.05, 13.37], [3.77, 6.8, 3.46], [2.81, 3.51, 11.89], [10.03, 11.37, 2.73], [2.18, 6.28, 14.78], [9.82, 12.69, 6.98], [8.88, 8.5, 11.79], [7.54, 13.98, 4.26], [12.0, 2.73, 4.4], [1.06, 4.69, 4.7], [3.26, 6.59, 7.27], [12.75, 6.49, 4.09], [13.97, 12.32, 3.79], [2.91, 11.1, 11.84], [9.39, 5.49, 9.82], [0.38, 9.02, 13.45], [2.32, 1.09, 4.56], [3.52, 0.65, 7.98], [13.23, 6.01, 14.81], [14.94, 2.24, 7.42]], "Te": [[8.09, 0.42, 0.71], [7.32, 11.8, 2.36], [10.05, 1.63, 5.64], [5.72, 4.26, 13.89], [4.15, 12.32, 5.3], [11.21, 11.53, 10.2], [7.72, 2.66, 2.43], [2.62, 12.72, 8.3], [0.07, 3.24, 1.86], [14.96, 12.3, 0.76], [0.5, 8.23, 2.22], [14.05, 3.46, 14.28], [0.77, 13.96, 10.02], [1.02, 6.22, 8.5], [7.98, 5.79, 14.79], [10.3, 3.36, 11.19], [4.38, 9.28, 3.64], [11.48, 6.3, 13.02], [12.47, 8.82, 0.74], [13.63, 12.96, 7.93], [13.4, 4.78, 9.9], [7.87, 12.55, 11.48], [8.78, 1.62, 9.44], [9.57, 9.16, 5.02], [5.62, 0.93, 13.86], [5.35, 8.79, 9.73], [12.82, 0.77, 11.04], [5.4, 13.15, 14.27], [7.54, 10.08, 8.71], [11.16, 12.63, 0.79], [6.59, 7.43, 11.95], [3.94, 4.21, 0.96], [6.6, 7.49, 1.52], [5.05, 2.11, 2.65], [8.53, 0.06, 12.72], [13.34, 14.84, 3.94], [1.83, 10.05, 8.51], [6.53, 9.9, 0.12], [11.31, 14.02, 12.61], [11.05, 3.66, 2.2], [2.32, 10.42, 1.96], [12.88, 7.36, 10.94], [6.26, 2.34, 10.17], [0.14, 0.39, 1.5], [12.09, 10.13, 12.4], [11.2, 4.87, 8.14], [12.05, 0.25, 8.45], [5.81, 3.38, 6.18], [5.72, 13.18, 9.91], [5.64, 4.57, 8.69], [4.52, 12.86, 2.01], [10.83, 0.27, 1.64]]}}, "density": {"method": "The volume that VASP's r²SCAN+rVV10 gave after the learned potential's quench.", "known_error": "It was about 4% under the measured density in 32 chalcogenide glasses and films.", "g_per_cm3": 5.53}, "thermal_conductivity": {"method": "Calculated by the harmonic theory of Allen and Feldman, in r²SCAN+rVV10 without spin, by our plane-wave PAW DFT code. That relaxed the cell's atoms again at its volume, to 0.003 eV/Å, and found its force constants by perturbation theory, at 300 eV and Γ. They were interpolated to 4×4×4 wavevectors. The long-ranged forces of the Born charges are left out in this cell, where the filled and empty levels at that k-point, which may be a defect's, lie within 0.5 eV, and the levels there are smeared by 0.05 eV. A mode's diffusivity sums its couplings to the others by the heat flux, and we gave that sum's delta function a Gaussian's standard deviation of 0.28 meV, which is four spacings of the lower half of the modes. The modes have Bose–Einstein statistics, and the structure is frozen at every temperature. Anharmonicity, the long free paths of sound waves, any electrons' heat and a film's interfaces are left out.", "known_error": "It usually reads low, and it failed its check on changes. For about 35 chalcogenide glasses and films at room temperature, it gave a median of about 0.75 of the measured value, and 0.6 to 1.15 for eight in ten. Most bulk selenides read about 0.7, as did Ge₂Sb₂Te₅, the best-measured film, while one laboratory's films and two Te-rich glasses mostly read high. It followed the changes among bulk Ge–Ga–Se glasses, but among like tellurides it did worse than assuming none. Other temperatures are unchecked, and many such glasses soften or crystallise below 600 K.", "cautions": ["Some of these results are doubtful; see the notes after them."], "at_300_k_w_per_m_k": 0.15, "along_x_y_and_z_at_300_k_w_per_m_k": [0.153, 0.157, 0.14], "by_temperature_w_per_m_k": {"100 K": 0.141, "150 K": 0.146, "200 K": 0.148, "250 K": 0.149, "300 K": 0.15, "400 K": 0.15, "500 K": 0.151, "600 K": 0.151}, "notes_on_the_results": {"cautions": ["In this cell, some interpolated modes away from Γ are imaginary, and are left out."]}}, "run_times": ["r²SCAN+rVV10 relaxation, perturbation theory and Allen–Feldman sums in our DFT code (100 atoms): 3,268 s on 16 vCPUs (AMD EPYC)."]}